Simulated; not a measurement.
{"formula": "Ta3B4", "space_group": "Immm", "property": "a calculation that gave no result", "of": {"calculation": "a core-hole calculation", "settings": {"element": "Ta"}}, "method": {"name": "a core-hole calculation, for the crystal as relaxed in r²SCAN", "program": "VASP 6.6.1"}, "structure": {"cell": {"a": 3.134, "b": 3.288, "c": 13.997}, "sites": [["Ta", "2a", 0, 0, 0], ["Ta", "4j", 0.5, 0, 0.1851], ["B", "4i", 0, 0, 0.4359], ["B", "4j", 0.5, 0, 0.3663]], "relaxed_in": "r²SCAN", "starting_structure": "a measured one from the Crystallography Open Database"}, "ground_state": {"method": "r²SCAN", "program": "our DFT code", "energy_above_hull_meV_per_atom": 0, "magnetic_order": "none"}, "notes_on_the_results": {"notes": ["The electrons did not reach self-consistency."]}, "run_times": {"this_calculation": ["VASP, r²SCAN ground state with its core levels (7 atoms, 1,296 k-points): 46 s on 16 vCPUs (AMD EPYC).", "VASP, r²SCAN ΔSCF core-level binding energy from a ground state and a core-hole run, with its SCF unconverged (63 atoms, 48 k-points): 65 min on 16 vCPUs (AMD EPYC).", "Together these used 18 vCPU-hours."]}}